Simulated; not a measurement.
{"formula": "AcOCl", "space_group": "P4/nmm", "property": "Seebeck coefficient against doping and temperature", "of": {"carriers": "holes"}, "method": {"name": "Boltzmann equation at a constant relaxation time, on r²SCAN's bands with spin–orbit coupling", "program": "The DFT code and BoltzTraP2 26.3.1", "known_error": "In our only tests with gaps over 1 eV in r²SCAN, on three oxides and TiCoSb, whose gaps reach 2.2 eV, it fell short of all 14 measured coefficients, typically by a third."}, "notes": ["BoltzTraP2 interpolated the bands from 186 k-points that symmetry leaves distinct, and misses further points near the edges by about 1 meV.", "Each mass is that of one parabolic band with as many holes and the same conductivity or Seebeck coefficient.", "The values without an axis are for grains of all orientations side by side.", "While one sign of carrier conducts, the coefficient depends on how the relaxation time changes with energy, and not on its length. The second set of values has scattering in proportion to the density of states, which in doped crystals missed measurements by more, nearly always falling short, and sometimes had the wrong sign.", "Doping only moves the Fermi level in the static crystal's bands, which is crude at 10²¹ per cm³. Phonon drag and polarons are left out, and whether the crystal can be so doped or so heated isn't calculated.", "The remaining notes are on the crystal's structure and ground state.", "The gap in r²SCAN is typically 20 to 30% too narrow, by our tests."], "caution": "Some of these results are doubtful; see the notes after them.", "values": {"net_doping_per_cm3": [1e+18, 1e+19, 1e+20, 1e+21], "seebeck_coefficient_microvolt_per_K": {"300 K": [804, 606, 407, 210], "600 K": [847, 648, 450, 250], "900 K": [868, 669, 471, 271]}, "seebeck_coefficient_with_scattering_by_density_of_states_microvolt_per_K": {"300 K": [787, 589, 393, 213], "600 K": [857, 659, 460, 263], "900 K": [878, 680, 481, 282]}, "seebeck_coefficient_by_axis_microvolt_per_K": {"a": {"300 K": [802, 604, 405, 208], "600 K": [846, 647, 449, 249], "900 K": [866, 668, 469, 269]}, "c": {"300 K": [827, 628, 430, 227], "600 K": [855, 656, 458, 257], "900 K": [882, 684, 485, 286]}}, "conductivity_over_relaxation_time_1e18_per_ohm_m_s": {"300 K": [0.0094, 0.094, 0.93, 8.9], "600 K": [0.0076, 0.076, 0.76, 7.4], "900 K": [0.0066, 0.066, 0.66, 6.4]}, "conductivity_over_relaxation_time_by_axis_1e18_per_ohm_m_s": {"a": {"300 K": [0.013, 0.13, 1.3, 12], "600 K": [0.01, 0.1, 1.0, 10], "900 K": [0.009, 0.089, 0.89, 8.7]}, "c": {"300 K": [0.0022, 0.022, 0.22, 2.3], "600 K": [0.002, 0.02, 0.2, 2.0], "900 K": [0.0018, 0.018, 0.18, 1.8]}}, "fermi_level_below_the_valence_band_top_eV": {"300 K": [-0.18, -0.12, -0.06, 0.0], "600 K": [-0.41, -0.29, -0.17, -0.05], "900 K": [-0.65, -0.47, -0.29, -0.11]}, "conductivity_mass_in_electron_masses": {"300 K": [3.0, 3.0, 3.0, 3.2], "600 K": [3.7, 3.7, 3.7, 3.8], "900 K": [4.3, 4.3, 4.3, 4.4]}, "seebeck_mass_in_electron_masses": {"300 K": [11, 11, 11, 10], "600 K": [7.7, 7.7, 7.7, 7.3], "900 K": [6.0, 6.0, 6.0, 5.8]}, "highest_power_factor_over_relaxation_time_1e10_W_per_m_K2_s": {"300 K": 39, "600 K": 46, "900 K": 47}, "doping_at_that_power_factor_per_cm3": {"300 K": 1e+21, "600 K": 1e+21, "900 K": 1e+21}, "seebeck_coefficient_at_that_power_factor_microvolt_per_K": {"300 K": 210, "600 K": 250, "900 K": 271}, "gap_of_these_bands_eV": 4.82}, "structure": {"origin_choice": 2, "cell": {"a": 4.258, "c": 7.138}, "sites": [["Ac", "2c", 0.25, 0.25, 0.1775], ["O", "2a", 0.75, 0.25, 0], ["Cl", "2c", 0.25, 0.25, 0.632]], "relaxed_in": "r²SCAN", "starting_structure": "a measured one from the Crystallography Open Database"}, "ground_state": {"method": "r²SCAN", "program": "dft", "energy_above_hull_meV_per_atom": 0, "magnetic_order": "none"}, "notes_on_the_results": {"notes": ["The bands have a gap of 4.82 eV, against a gap of 4.84 eV without spin–orbit coupling. r²SCAN puts empty f bands too low and filled ones too high, so these results would be unreliable if the narrow f bands of Ac lay near a band edge, which this calculation doesn't tell.", "Within 0.3 eV of their top, the valence bands have maxima at Γ (one valley), at a point near k = (0.31, 0.31, 0.5) (4 valleys, 0.01 eV lower), at a point near k = (0.21, 0, 0.5) (4 valleys, 0.02 eV lower) and at Γ (one valley, 0.17 eV lower). Here k is in the reciprocal axes of the conventional cell. Valleys with a barrier of under 15 meV between them count as one.", "The highest power factor is sought among the dopings of 10¹⁷ to 10²¹ per cm³ that give the coefficient the carriers' own sign, and leave the Fermi level within 0.5 eV of the gap. At 300, 600 and 900 K it is still rising at one of those limits."]}, "run_times": {"this_property": ["r²SCAN+SOC single point with band energies, 2 runs (6 atoms, 64 k-points): 29 s (bands at 19 k-points) and 43 s (bands at 40 k-points) on 4 vCPUs (AMD EPYC).", "r²SCAN+SOC single point with band energies (6 atoms, 64 k-points, bands at 163 k-points): 35 s on 16 vCPUs (AMD EPYC).", "BoltzTraP2, band interpolation and Boltzmann transport (6 atoms, 8 bands, 186 irreducible k-points): 5 s on 4 vCPUs (AMD EPYC).", "BoltzTraP2, band interpolation and search for valleys (6 atoms, 8 bands, 186 irreducible k-points): 3 s on 4 vCPUs (AMD EPYC).", "Together these used 15 vCPU-minutes."]}}